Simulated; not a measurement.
{"formula": "Sc4SnSe3", "space_group": "I4/mmm", "property": "plasma frequency and Fermi velocity", "method": {"name": "r²SCAN", "program": "The DFT code and BoltzTraP2 26.3.1", "known_error": "In our tests on 28 metals, its plasma frequencies missed the measured ones by 13% in the median and were mostly too high, most of all in the magnets Fe and FeSn, at 1.7 and 2.6 times the measured."}, "notes": ["BoltzTraP2 interpolated the bands from 728 irreducible k-points. The sums over the Fermi surface are at 300 K, without spin–orbit coupling. The plasma frequency is Drude's, unscreened. All electrons are taken to have one mean free path λ, which isn't calculated. Correlations that make electrons heavier are left out."], "structure": {"cell": {"a": 5.584, "c": 11.158}, "sites": [["Sc", "4c", 0, 0.5, 0], ["Sc", "4e", 0, 0, 0.2528], ["Sn", "2a", 0, 0, 0], ["Se", "2b", 0, 0, 0.5], ["Se", "4d", 0, 0.5, 0.25]], "relaxed_in": "r²SCAN", "starting_structure": "a calculated one from the Alexandria database"}, "values": {"plasma_frequency_eV": 4.08, "rms_fermi_velocity_1e5_m_per_s": 5.64, "resistivity_times_mean_free_path_1e-16_ohm_m2": 17.0, "lowest_plasma_frequency_eV": 3.95, "highest_plasma_frequency_eV": 4.15, "resistivity_times_mean_free_path_along_best_axis_1e-16_ohm_m2": 16.8, "resistivity_times_mean_free_path_along_worst_axis_1e-16_ohm_m2": 17.6}, "ground_state": {"method": "r²SCAN", "program": "dft", "energy_above_hull_meV_per_atom": 50, "magnetic_order": "none"}, "notes_on_the_results": {"notes": ["The plasma frequency is 4.15 eV in the ab plane and 3.95 along c, with a root mean square of 4.08. On their own k-mesh, these sums have 0.44 states per eV and atom at the Fermi level.", "The resistivity times λ is 16.8 × 10⁻¹⁶ Ω m² in the ab plane and 17.6 along c, with a harmonic mean of 17.0."]}, "run_times": {"this_property": ["r²SCAN single point with band energies, 2 runs (8 atoms, 245 k-points): 14 s (bands at 50 k-points) and 21 s (bands at 114 k-points) on 4 vCPUs (Intel Xeon).", "r²SCAN single point with band energies, 5 runs (8 atoms, 245 k-points): from 11 s (bands at 301 k-points) to 19 s (bands at 728 k-points) on 16 vCPUs (AMD EPYC), summing to 73 s.", "BoltzTraP2, band interpolation and Boltzmann transport, 4 runs (8 atoms, 6 bands): from 4 s (50 irreducible k-points) to 7 s (728 irreducible k-points) on 4 vCPUs (AMD EPYC), summing to 21 s.", "Together these used 23 vCPU-minutes."]}}